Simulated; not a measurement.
{"formula": "Zn2InSbO6", "space_group": "R3", "property": "relaxed structure and formation energy", "method": {"name": "r²SCAN", "program": "dft", "known_error": "On oxides and halides in our tests, it missed measured formation enthalpies by 0.07 eV per atom and volumes by 1% on average. Its competing phases and elements may have used any of our builds. Put on one zero, their energies agreed within 0.13 meV per atom in nine of ten, but about one magnetic run in fifty ended in another state."}, "notes": ["A learned potential took the relaxation's first steps, and DFT finished it. No distortion of lower symmetry was looked for, except any that an order of spins or orbitals brings, so the crystal may be unstable against one.", "The values with spin–orbit coupling rest on a further run, with no atom moved. All the others leave it out.", "The hull is built from a list of measured and predicted phases of these elements, in the same method. Most of those were relaxed by a learned potential and then loosely by DFT, which in a few left the potential's cell as it was.", "A label such as Zn1 counts that element's sites, in the structure's order.", "Our list of phases has no other structure of this formula, so none was compared.", "The gap of an oxide of Zn, Cd, In or tetravalent Sn in r²SCAN is often half the real one."], "structure": {"cell": {"a": 5.281, "c": 14.074}, "sites": [["Zn", "3a", 0, 0, 0], ["Zn", "3a", 0, 0, 0.4951], ["In", "3a", 0, 0, 0.218], ["Sb", "3a", 0, 0, 0.7113], ["O", "9b", 0.0022, 0.7089, 0.6197], ["O", "9b", 0.0271, 0.339, 0.7808]], "relaxed_in": "r²SCAN", "before_relaxation": {"source": "a calculated one, made by putting other elements into a structure from the Materials Project or the Crystallography Open Database and relaxing it with the learned potential PET-OMat", "space_group": "R3", "cell": {"a": 5.361, "c": 14.261}, "sites": [["Zn", "3a", 0, 0, 0], ["Zn", "3a", 0, 0, 0.4947], ["In", "3a", 0, 0, 0.2181], ["Sb", "3a", 0, 0, 0.7109], ["O", "9b", 0.0025, 0.7095, 0.6191], ["O", "9b", 0.0281, 0.3398, 0.7804]]}}, "values": {"formation_energy_eV_per_atom": -1.675, "energy_above_hull_meV_per_atom": 13, "cohesive_energy_eV_per_atom": 4.17, "band_gap_eV": 1.94, "gap_is_direct": true, "least_direct_gap_eV": 1.94, "density_g_per_cm3": 6.79, "volume_Å3_per_atom": 11.33, "magnetic_order": "none", "formation_energy_with_spin_orbit_eV_per_atom": -1.67, "band_gap_with_spin_orbit_eV": 1.92, "least_direct_gap_with_spin_orbit_eV": 1.92, "dimensions_of_bonding": 3, "is_polar": true, "nearest_neighbours_Å": {"Sb–O": 1.98, "Zn–O": 1.98, "In–O": 2.12}, "neighbours": {"Zn1": "6 O (3 at 1.98 and 3 at 2.32 Å) [ZnO₆ octahedron, uneven bonds, angles 77 to 109°]", "Zn2": "6 O (3 at 2.00 and 3 at 2.34 Å) [ZnO₆ octahedron, uneven bonds, angles 70 to 109°]", "In": "6 O (3 at 2.12 and 3 at 2.22 Å) [InO₆ octahedron, angles 82 to 101°]", "Sb": "6 O (3 at 1.98 and 3 at 2.01 Å) [SbO₆ octahedron, angles 83 to 98°]", "O1": "2 Zn at 1.98 and 2.34 Å, 1 Sb at 2.01 Å and 1 In at 2.12 Å", "O2": "1 Sb at 1.98 Å, 2 Zn at 2.00 and 2.32 Å and 1 In at 2.22 Å"}, "shortest_distances_of_other_pairs_Å": {"Zn–Sb": 3.04, "Zn–In": 3.07, "In–Sb": 3.79, "Zn–Zn": 3.81}, "lowest_mixture_of_other_formulas": [{"formula": "InSbO4", "space_group": "P2_1/c", "share_of_atoms": 0.6, "formation_energy_eV_per_atom": -1.723, "structure_is_from": "Alexandria"}, {"formula": "ZnO", "space_group": "P6_3mc", "share_of_atoms": 0.4, "formation_energy_eV_per_atom": -1.636, "structure_is_from": "the Materials Project"}], "energy_above_that_mixture_meV_per_atom": 13}, "notes_on_the_results": {"notes": ["Through its 6 O, Zn1 shares a face with 1 In, edges with 3 Sb, and corners with 6 Zn (Zn–O–Zn 123 to 128°) and 3 In. Through its 6 O, Zn2 shares a face with 1 Sb, edges with 3 In, and corners with 6 Zn (Zn–O–Zn 123 to 128°) and 3 Sb. Through its 6 O, In shares a face with 1 Zn, edges with 3 Zn, and corners with 3 Zn and 6 Sb. Through its 6 O, Sb shares a face with 1 Zn, edges with 3 Zn, and corners with 3 Zn and 6 In.", "The formation energy is relative to hcp Zn, tetragonal In, rhombohedral Sb and O₂ molecules.", "No moments survive from a start with parallel spins.", "The band gap is direct, at Γ."]}, "run_times": {"relaxation_and_ground_state": ["The learned potential PET-MAD, first guess at the structure, which DFT may not use (10 atoms): 13 s on 4 vCPUs (Intel Xeon).", "r²SCAN single point, 3 runs (10 atoms): from 7 s (4×4×4 k-mesh) to 12 s (98 k-points, spin-polarised) on 4 vCPUs, summing to 29 s.", "r²SCAN relaxation (10 atoms, 98 k-points, 7 steps): 9 s on 4 vCPUs (AMD EPYC 9R45).", "r²SCAN single point with band energies, 3 runs (10 atoms, 98 k-points): from 6 s (bands at 3 k-points) to 14 s (bands at 90 k-points) on 4 vCPUs (AMD EPYC), summing to 27 s.", "r²SCAN+SOC single point with band energies (10 atoms, 4×4×4 k-mesh, bands at 9 k-points): 22 s on 4 vCPUs (AMD EPYC).", "Together these used 6.7 vCPU-minutes."]}}